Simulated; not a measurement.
{"formula": "LaFe2Br8", "space_group": "Cm", "property": "Bader charges", "method": {"name": "r²SCAN+U+rVV10 (U = 2.5 eV on Fe), with Bader's analysis of the density", "program": "our DFT code", "known_error": "In our tests on over 100 crystals, our DFT code's and VASP's mean charges of an element differed by 0.01 e in the median, and by about 0.3 e at most, in perchlorates, where our DFT code's match a calculation with all the electrons."}, "notes": ["Sites are numbered by element in the order of the structure's list, and are given only where an element's atoms differ by 0.05 e or more.", "A Bader charge is not an oxidation state: in a salt it's usually smaller, and in an alloy it also counts how the atoms share the space.", "Our own script averages the atoms' charges, and gives any maximum of the density on a bond between two like atoms of a non-metal or metalloid to those atoms.", "The remaining notes are on the crystal's structure and ground state.", "In our tests on five chlorides and bromides, the gap in r²SCAN with a U was up to 1.5 eV too narrow.", "r²SCAN+U+rVV10 can choose the wrong magnetic order, or give one to a crystal that really has none.", "With a U, an order of the d orbitals can distort a crystal far more than it really does."], "structure": {"cell": {"a": 13.937, "b": 7.876, "c": 6.675, "beta": 95.21}, "sites": [["La", "2a", 0, 0, 0], ["Fe", "2a", 0.184, 0, 0.6555], ["Fe", "2a", 0.8086, 0, 0.3871], ["Br", "2a", 0.171, 0, 0.2811], ["Br", "2a", 0.3449, 0, 0.794], ["Br", "2a", 0.6514, 0, 0.2523], ["Br", "2a", 0.8091, 0, 0.7441], ["Br", "4b", 0.0828, 0.2468, 0.7506], ["Br", "4b", 0.3974, 0.2641, 0.2755]], "relaxed_in": "r²SCAN+U+rVV10 (U = 2.5 eV on Fe)", "starting_structure": "a calculated one from the Alexandria database"}, "values": {"mean_charges_e": {"La": 2.01, "Fe": 1.29, "Br": -0.58}, "charges_of_unlike_sites_e": {"Fe1": 1.18, "Fe2": 1.41, "Br1": -0.65, "Br2": -0.62, "Br3": -0.46, "Br4": -0.56, "Br5": -0.62, "Br6": -0.54}, "mean_basin_volumes_Å3": {"La": 22.1, "Fe": 13.4, "Br": 39.2}}, "ground_state": {"method": "r²SCAN+U+rVV10", "program": "our DFT code", "energy_above_hull_meV_per_atom": 126, "magnetic_order": "antiferromagnetic"}, "notes_on_the_results": {"notes": ["The remaining notes are on the crystal's structure and ground state.", "The crystal's relaxation began in space group C2/m with 11 atoms in the primitive cell, and didn't keep that symmetry."]}, "run_times": {"this_property": ["Our DFT code, r²SCAN+U+rVV10 single point with Bader charges (22 atoms, 60 k-points, spin-polarised): 94 s on 16 vCPUs (Intel Xeon)."]}}